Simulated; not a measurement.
{"material": "amorphous SiO₂/largely crystalline HfO₂ with an oxide layer of 50% Mo and 50% Tm", "family": "dipole layers between amorphous silica and largely crystalline hafnia", "design": {"dopant": "Mo", "codopant": "Tm", "share": 50}, "added_cations_1e14_per_cm2": {"Mo": 3.63, "Tm": 3.63}, "method": "Learned potentials made this structure. NEP89 quenched the two films, and PET-MAD relaxed them, and then, with every mass set to 25 u, melted the middle of the stack at 5000 K, held it at 3200 K for 4.5 ps, cooled it to 1400 K in 9 ps and then to 100 K, and relaxed it. r²SCAN in our DFT code at 500 eV (PAW, Γ point, dipole correction) then relaxed it for up to 12 steps, towards 0.12 eV/Å. Atoms tagged 0 stayed where the potentials put them, and those tagged 2 moved as one body. The undoped stacks' and crystalline oxides' values were calculated beforehand in our DFT code, with the same PAW files. A threshold shift is the vacuum step of a blank, which is the same stack with a layer of HfO₂, less this stack's. The learned potential is poor for open 4f shells, so it melted Lu in place of Tm, and only the DFT relaxation tells the two apart. There Tm is trivalent, with its 4f electrons held in the core, so their levels are left out of the gap.", "check_against_measurements": "This method missed its check: for six elements, differences between mean shifts were 0.32 V off, where 0.25 was allowed and predicting no change gives 0.44. That supports a large change's direction, and not its size. The other quantities are unchecked. No measured shift was compared for Mo. No measured shift was compared for Tm.", "limits": "There is no silicon channel, gate metal or fixed charge, and the layer was put at the interface by hand. The potentials have no explicit long-range electrostatics. PET-MAD's energies favour large dipoles more than r²SCAN's do, so it probably exaggerates differences between layers. The slab's free faces can set its gap. The melt's height is fixed by an assumed volume for each oxide, which the added thickness mostly repeats.", "note": "This is one small glass. Its step scatters from glass to glass by 0.6 to 1.2 V, depending on the layer, so only the mean of many is a prediction. A state's shares are as our DFT code divides it among the atoms, and another division would give other shares.", "caution": "Some of these results are doubtful; see the notes after them.", "zero_of_the_shifts": "The blank only adds HfO₂ to HfO₂, which should shift nothing, yet its vacuum step lies 0.26 ± 0.05 V from that of the stack with no layer, for an unknown cause. So the zero of these shifts is unsure by about that much, and those from the blank were mostly more negative than the measured ones. This layer's mean shift is negative from the blank and positive from the stack with no layer, so the calculation doesn't show which way it moves a threshold.", "threshold_shift_of_all_cells_V": {"mean": -0.023, "standard_error": 0.073, "cells": 126, "mean_from_the_stack_with_no_layer": 0.239}, "r2SCAN": {"vacuum_step_hafnia_less_silica_eV": -2.108, "slab_gap_eV": 2.31, "highest_filled_state_shares": {"Si": 0.03, "O": 0.96, "Hf": 0.0, "Tm": 0.01, "Mo": 0.0}, "lowest_empty_state_shares": {"Si": 0.01, "O": 0.35, "Hf": 0.04, "Tm": 0.0, "Mo": 0.59}, "threshold_shift_V": 0.492, "largest_force_left_eV_per_angstrom": 0.155, "dopants": {"Mo": {"effective_coordination_number": 4.28, "oxygen_bond_angstrom": 1.802, "share_of_its_oxygens_on_Si": 0.06, "share_of_its_oxygens_on_Hf": 0.56}, "Tm": {"effective_coordination_number": 4.91, "oxygen_bond_angstrom": 2.185, "share_of_its_oxygens_on_Si": 0.24, "share_of_its_oxygens_on_Hf": 0.52}}, "Si_O_Si_bridges": 45, "oxygens_on_one_Si": 6, "O_O_bonds": 0}, "structure_from_the_learned_potentials": {"cell_angstrom": [10.5, 10.5, 30.0], "elements": "Si O Si O O O O O O Si O O O O Si Si O Si O Si O O O O Si O Si Si O O Si O O Si Si Si O O O Si O Si O O O Si Si Si Si O O O O O O O O O O O Si Si O O Si O O Si O O O O Hf O O O O O O O O O O O Hf Hf Hf O Hf O O O O O Hf Hf O O Hf O Hf O O O Hf O O O O Hf Hf O O Hf O O O O Hf Hf O O Hf Hf O O Hf O O Hf O O O Hf Hf O O O Hf O Hf O Hf O Tm O O O O Mo O Mo O O O Tm Mo O O O O O O Tm O Mo O O O Tm", "tags": "11101010110010101110000110000110000010011010110111100110111000100001110011112122211211121222111221212222121122212221211121121112211112211221222211111111111111111111111111", "positions_angstrom": [[5.975, 9.982, 10.739], [10.461, 0.92, 10.346], [2.708, 8.29, 11.919], [9.895, 1.526, 6.228], [6.61, 2.422, 12.443], [2.95, 8.216, 5.506], [3.464, 7.246, 12.867], [3.954, 6.67, 8.931], [9.134, 2.308, 12.054], [9.891, 0.897, 11.879], [7.539, 0.433, 5.46], [5.524, 9.154, 5.431], [1.246, 7.407, 11.852], [8.316, 4.594, 7.872], [7.908, 9.056, 12.709], [4.426, 3.384, 8.754], [3.753, 2.018, 12.686], [7.237, 4.509, 9.086], [2.261, 2.034, 10.506], [0.412, 2.685, 6.771], [1.203, 8.597, 7.417], [1.874, 0.763, 8.395], [1.94, 2.366, 6.355], [7.33, 5.897, 9.994], [8.196, 6.072, 11.382], [10.326, 4.081, 6.206], [7.068, 9.426, 5.901], [8.041, 10.284, 8.501], [0.317, 2.795, 8.4], [5.545, 8.599, 10.002], [1.331, 10.174, 13.835], [9.375, 7.399, 7.451], [2.1, 6.208, 7.0], [9.219, 7.242, 5.834], [4.06, 9.236, 6.16], [2.875, 1.327, 7.205], [0.506, 0.822, 13.036], [3.12, 4.274, 8.425], [8.546, 5.795, 5.509], [7.803, 3.19, 11.745], [6.45, 9.659, 12.274], [1.636, 7.568, 6.227], [7.995, 7.498, 12.19], [5.764, 4.244, 8.4], [7.64, 3.326, 10.12], [3.791, 1.848, 11.108], [8.265, 1.59, 6.336], [4.192, 8.24, 9.211], [0.502, 6.827, 10.524], [4.567, 3.05, 10.32], [7.375, 10.361, 9.965], [0.289, 7.352, 5.301], [3.415, 0.221, 6.162], [9.77, 5.939, 10.999], [3.04, 8.609, 10.345], [9.588, 9.929, 8.165], [7.902, 4.757, 12.29], [4.714, 0.505, 10.705], [9.037, 10.013, 12.072], [7.849, 1.303, 7.915], [10.303, 8.498, 8.215], [2.657, 5.803, 8.475], [1.486, 5.974, 9.582], [7.112, 9.356, 7.533], [8.732, 4.411, 6.328], [4.313, 8.902, 7.712], [8.168, 8.371, 5.3], [1.063, 1.696, 9.447], [2.467, 9.679, 12.738], [10.459, 8.128, 9.754], [4.19, 2.051, 7.851], [7.878, 3.098, 5.835], [5.915, 7.076, 20.523], [2.798, 4.744, 15.159], [6.807, 3.869, 20.323], [6.051, 10.156, 17.621], [0.731, 4.244, 24.699], [3.45, 9.521, 17.178], [4.232, 4.244, 24.699], [0.732, 9.493, 24.7], [9.484, 1.835, 22.69], [3.622, 8.023, 19.393], [4.236, 1.4, 18.452], [7.732, 9.492, 24.699], [7.684, 10.2, 19.083], [2.664, 0.975, 16.927], [5.697, 2.126, 20.653], [4.233, 9.492, 24.7], [2.417, 6.756, 20.517], [5.983, 9.81, 22.88], [5.981, 1.837, 22.69], [9.483, 9.809, 22.879], [7.729, 6.255, 21.06], [6.638, 1.167, 15.535], [5.672, 2.182, 17.268], [2.481, 8.342, 24.27], [4.229, 7.052, 24.637], [6.449, 6.119, 18.84], [9.483, 3.093, 24.272], [8.962, 6.418, 15.6], [4.233, 5.677, 23.169], [7.734, 4.243, 24.7], [7.735, 7.051, 24.64], [4.234, 1.803, 24.647], [9.624, 1.951, 20.603], [2.482, 4.562, 22.881], [5.521, 4.327, 14.962], [9.211, 5.875, 18.887], [9.483, 4.557, 22.877], [5.983, 3.092, 24.273], [9.483, 8.342, 24.271], [0.684, 5.718, 21.018], [0.732, 7.051, 24.644], [4.234, 0.43, 23.174], [2.477, 7.088, 22.686], [4.267, 6.036, 21.048], [0.733, 1.802, 24.646], [4.162, 1.813, 15.909], [2.504, 7.686, 17.388], [0.436, 9.748, 19.433], [2.484, 1.84, 22.692], [0.888, 3.04, 20.511], [9.607, 7.002, 20.563], [2.482, 3.094, 24.274], [0.919, 8.177, 20.557], [9.003, 8.76, 19.791], [2.495, 1.89, 20.193], [5.984, 4.56, 22.882], [5.983, 7.086, 22.688], [4.388, 9.872, 19.025], [6.135, 8.985, 19.914], [4.344, 0.495, 20.91], [1.983, 6.07, 18.646], [7.734, 0.427, 23.172], [0.732, 5.679, 23.17], [7.78, 0.768, 21.014], [9.139, 3.481, 19.407], [7.732, 1.801, 24.642], [0.734, 0.43, 23.173], [0.738, 8.775, 17.693], [7.735, 5.677, 23.17], [9.486, 7.085, 22.688], [5.982, 8.342, 24.27], [2.484, 9.814, 22.883], [1.779, 6.444, 13.925], [0.488, 8.823, 14.189], [8.05, 9.232, 14.375], [7.174, 3.832, 17.542], [5.585, 8.953, 15.311], [6.885, 9.862, 15.835], [1.423, 7.056, 15.889], [9.572, 4.756, 15.218], [2.299, 0.052, 19.137], [1.771, 0.353, 15.26], [4.498, 3.936, 17.507], [0.637, 4.258, 18.684], [7.658, 4.711, 18.984], [8.338, 3.636, 14.867], [4.034, 3.112, 20.55], [10.441, 4.174, 16.662], [9.524, 0.689, 18.975], [0.671, 0.585, 21.045], [8.3, 9.376, 17.025], [5.297, 2.344, 13.951], [6.708, 1.589, 18.942], [4.278, 4.952, 16.054], [4.219, 6.661, 16.559], [1.846, 2.436, 18.17], [0.217, 4.98, 13.855], [9.988, 8.26, 15.931]]}, "structure_after_r2SCAN": {"cell_angstrom": [10.5, 10.5, 30.0], "elements": "Si O Si O O O O O O Si O O O O Si Si O Si O Si O O O O Si O Si Si O O Si O O Si Si Si O O O Si O Si O O O Si Si Si Si O O O O O O O O O O O Si Si O O Si O O Si O O O O Hf O O O O O O O O O O O Hf Hf Hf O Hf O O O O O Hf Hf O O Hf O Hf O O O Hf O O O O Hf Hf O O Hf O O O O Hf Hf O O Hf Hf O O Hf O O Hf O O O Hf Hf O O O Hf O Hf O Hf O Tm O O O O Mo O Mo O O O Tm Mo O O O O O O Tm O Mo O O O Tm", "tags": "11101010110010101110000110000110000010011010110111100110111000100001110011112122211211121222111221212222121122212221211121121112211112211221222211111111111111111111111111", "positions_angstrom": [[5.953, 9.999, 10.714], [10.452, 0.897, 10.291], [2.706, 8.198, 11.851], [9.895, 1.526, 6.228], [6.639, 2.383, 12.344], [2.95, 8.216, 5.506], [3.619, 7.119, 12.588], [3.954, 6.67, 8.931], [9.183, 2.368, 11.965], [9.91, 0.944, 11.824], [7.539, 0.433, 5.46], [5.524, 9.154, 5.431], [1.284, 7.257, 11.849], [8.316, 4.594, 7.872], [7.931, 9.038, 12.574], [4.426, 3.384, 8.754], [3.713, 1.993, 12.652], [7.229, 4.507, 9.055], [2.23, 2.076, 10.482], [0.412, 2.685, 6.771], [1.203, 8.597, 7.417], [1.874, 0.763, 8.395], [1.94, 2.366, 6.355], [7.287, 5.904, 9.925], [8.171, 6.062, 11.282], [10.326, 4.081, 6.206], [7.068, 9.426, 5.901], [8.041, 10.284, 8.501], [0.317, 2.795, 8.4], [5.5, 8.606, 10.031], [1.317, 10.165, 13.717], [9.375, 7.399, 7.451], [2.1, 6.208, 7.0], [9.219, 7.242, 5.834], [4.06, 9.236, 6.16], [2.875, 1.327, 7.205], [0.595, 0.876, 12.91], [3.12, 4.274, 8.425], [8.546, 5.795, 5.509], [7.82, 3.211, 11.698], [6.449, 9.736, 12.275], [1.636, 7.568, 6.227], [7.977, 7.547, 11.937], [5.764, 4.244, 8.4], [7.646, 3.336, 10.082], [3.748, 1.862, 11.072], [8.265, 1.59, 6.336], [4.166, 8.243, 9.201], [0.488, 6.781, 10.504], [4.549, 3.063, 10.323], [7.358, 10.35, 9.958], [0.289, 7.352, 5.301], [3.415, 0.221, 6.162], [9.745, 5.886, 10.928], [2.972, 8.614, 10.282], [9.588, 9.929, 8.165], [7.869, 4.782, 12.241], [4.692, 0.519, 10.7], [9.02, 10.091, 12.052], [7.849, 1.303, 7.915], [10.303, 8.498, 8.215], [2.657, 5.803, 8.475], [1.476, 5.93, 9.569], [7.112, 9.356, 7.533], [8.732, 4.411, 6.328], [4.313, 8.902, 7.712], [8.168, 8.371, 5.3], [1.048, 1.698, 9.423], [2.474, 9.552, 12.713], [10.475, 8.109, 9.758], [4.19, 2.051, 7.851], [7.878, 3.098, 5.835], [6.077, 6.494, 20.158], [3.049, 4.201, 14.937], [6.877, 3.279, 19.873], [6.184, 9.384, 17.395], [0.904, 3.62, 24.324], [3.596, 9.052, 16.877], [4.405, 3.621, 24.324], [0.905, 8.87, 24.324], [9.657, 1.211, 22.315], [3.824, 7.471, 19.062], [4.594, 0.909, 18.267], [7.905, 8.868, 24.324], [7.883, 9.578, 18.733], [2.884, 0.585, 16.752], [5.875, 1.492, 20.238], [4.406, 8.869, 24.324], [2.611, 6.197, 20.109], [6.156, 9.186, 22.504], [6.154, 1.213, 22.315], [9.656, 9.186, 22.504], [7.912, 5.605, 20.665], [6.855, 0.699, 15.432], [5.933, 1.854, 17.002], [2.655, 7.719, 23.895], [4.402, 6.429, 24.262], [6.648, 5.63, 18.448], [9.656, 2.469, 23.897], [9.161, 5.97, 15.278], [4.406, 5.054, 22.794], [7.908, 3.62, 24.325], [7.908, 6.428, 24.265], [4.407, 1.179, 24.271], [9.776, 1.367, 20.233], [2.655, 3.938, 22.506], [5.785, 3.615, 14.941], [9.419, 5.355, 18.529], [9.656, 3.933, 22.502], [6.156, 2.469, 23.898], [9.656, 7.718, 23.895], [0.879, 5.12, 20.591], [0.906, 6.427, 24.268], [4.407, -0.193, 22.799], [2.65, 6.465, 22.31], [4.434, 5.445, 20.671], [0.906, 1.178, 24.27], [4.388, 1.409, 15.746], [2.71, 7.203, 16.931], [0.645, 9.18, 19.09], [2.657, 1.216, 22.316], [1.024, 2.457, 20.248], [9.802, 6.44, 20.212], [2.656, 2.471, 23.899], [1.118, 7.604, 20.223], [9.224, 8.194, 19.477], [2.665, 1.359, 19.979], [6.157, 3.937, 22.506], [6.156, 6.462, 22.312], [4.559, 9.307, 18.74], [6.334, 8.409, 19.672], [4.498, -0.134, 20.605], [2.181, 5.584, 18.211], [7.907, -0.196, 22.797], [0.905, 5.056, 22.794], [7.943, 0.194, 20.656], [9.3, 2.978, 19.144], [7.906, 1.178, 24.266], [0.907, -0.194, 22.798], [0.942, 8.189, 17.37], [7.908, 5.053, 22.795], [9.659, 6.462, 22.312], [6.156, 7.719, 23.894], [2.657, 9.19, 22.507], [2.242, 5.782, 13.536], [0.31, 8.99, 14.082], [8.113, 8.882, 14.206], [7.451, 3.383, 17.192], [5.594, 8.665, 14.951], [6.946, 9.378, 15.647], [1.727, 6.787, 15.287], [9.858, 4.349, 14.91], [2.482, -0.412, 18.805], [1.886, 0.274, 15.117], [4.674, 3.522, 17.424], [0.815, 3.774, 18.435], [7.849, 4.225, 18.676], [8.656, 3.198, 14.584], [4.231, 2.509, 20.373], [10.743, 3.799, 16.365], [9.746, 0.11, 18.629], [0.836, -0.015, 20.711], [8.467, 8.851, 16.773], [5.408, 1.656, 13.746], [7.022, 0.987, 18.499], [4.505, 4.404, 15.884], [4.485, 6.159, 16.208], [2.128, 2.032, 17.973], [0.476, 4.582, 13.519], [10.128, 7.856, 15.611]]}, "notes_on_the_results": {"known_limit": "Where our DFT code holds a lanthanide's 4f shell in the core, it uses pslibrary's PAW files with an added f projector. That projector was set by agreement with VASP, so a repeat in VASP isn't wholly independent. "}, "run_times": ["melt and quench of 2 cells with the learned potential PET-MAD, 64 runs (170 atoms): 2,460 to 6,256 s each on 4 vCPUs (AMD EPYC, Intel Xeon).", "r²SCAN relaxation in our DFT code, 127 runs (170 atoms): 142 to 1,276 s each on 16 vCPUs (AMD EPYC, Intel Xeon).", "HSE06 single point in our DFT code, 4 runs (170 atoms): 620 to 1,234 s each on 16 vCPUs (AMD EPYC, Intel Xeon)."]}